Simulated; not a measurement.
{"formula": "ScZrTaO6", "space_group": "P4_2nm", "property": "elastic stiffness", "method": {"name": "r²SCAN, from the stresses under strains of about 1% with the atoms relaxed, at 0 K", "program": "dft", "known_error": "In our tests of r²SCAN on semiconductors and insulators without moments, the bulk modulus was typically 6% from the measured one (167 crystals), and the shear modulus 4%, mostly too high (57)."}, "notes": ["The constants are the independent ones, in Voigt's notation, with x along a and y in the plane of a and b.", "The first three moduli are a polycrystal's, as Hill's means of Reuss's and Voigt's bounds, and they give the sound speeds and the Debye temperature. The hydrostatic bulk modulus is a single crystal's, in the limit of zero pressure. The minimum conductivity is Cahill's estimate of what vibrations alone would carry in the same solid fully disordered, at high temperature, and isn't the crystal's.", "An elastically stable crystal can still have unstable vibrations.", "The values leave out spin–orbit coupling.", "The remaining notes are on the crystal's structure and ground state.", "In a wide-gap oxide of Ti, V, Nb, Ta, Mo or W, the gap in r²SCAN is typically 0 to 15% below the measured edge of absorption, by our tests."], "structure": {"cell": {"a": 4.799, "c": 9.518}, "sites": [["Sc", "2a", 0, 0, 0], ["Zr", "2a", 0, 0, 0.333], ["Ta", "2a", 0, 0, 0.6671], ["O", "4c", 0.1907, 0.1907, 0.5089], ["O", "4c", 0.1918, 0.1918, 0.8252], ["O", "4c", 0.205, 0.205, 0.1688]], "relaxed_in": "r²SCAN", "starting_structure": "a calculated one from the Alexandria database"}, "values": {"bulk_modulus_GPa": 214, "shear_modulus_GPa": 102, "young_modulus_GPa": 263, "poisson_ratio": 0.29, "elastically_stable": true, "elastic_constants_GPa": {"C11": 270, "C12": 186, "C13": 145, "C33": 461, "C44": 98.9, "C66": 203}, "density_g_per_cm3": 6.26, "hydrostatic_bulk_modulus_GPa": 211, "bulk_modulus_bounds_GPa": [211, 217], "shear_modulus_bounds_GPa": [88.1, 115], "universal_anisotropy_index": 1.6, "bulk_over_shear_modulus": 2.11, "young_moduli_along_x_y_z_GPa": [136, 136, 368], "linear_compressibilities_along_x_y_z_per_TPa": [1.88, 1.88, 0.98], "longitudinal_sound_speed_km_per_s": 7.47, "transverse_sound_speed_km_per_s": 4.03, "mean_sound_speed_km_per_s": 4.5, "debye_temperature_K": 582, "minimum_lattice_thermal_conductivity_W_per_m_K": 1.6}, "ground_state": {"method": "r²SCAN", "program": "dft", "energy_above_hull_meV_per_atom": 37, "magnetic_order": "none"}, "run_times": {"this_property": ["r²SCAN relaxation in a fixed cell for the elastic constants, 5 runs (18 atoms, 100 k-points): from 10 s (4 steps) to 23 s (5 steps) on 16 vCPUs (AMD EPYC), summing to 87 s."]}}